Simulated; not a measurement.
{"material": "ZrCr₂ on c-BN(001)", "family": "contacts to nitride semiconductors", "design": {"semiconductor": "c-BN", "face": "(001)", "contact": "ZrCr2"}, "name": "ZrCr₂ on c-BN(001)", "semiconductor": "c-BN", "semiconductor_face": "(001)", "contact": "ZrCr2", "contact_structure": "relaxed from COD 1524738", "contact_space_group": "Fd-3m", "spin": "none, so any magnetic order is left out", "terminating_element": null, "segregated_element": null, "method": "Periodic cells of alternating semiconductor and contact, each with two interfaces and its own orientation of the contact, which takes the strain. The learned potential PET-MAD chose each cell's endings and arrangement. Our DFT code then relaxed all but the semiconductor's middle in r²SCAN (PAW, 480 eV). A barrier joins r²SCAN's Fermi level to the bulk's HSE06 band edges through the electrostatic potential in that middle, with spin–orbit coupling in the valence edge. It and the interface energy are means of the cell's two interfaces. The interface energy is against the bulk semiconductor and the strained contact, whose strain energy is the learned potential's, at the chemical potentials given, which are in the middle of any range that is left free, and against the pure element for any added atoms. That with no reservoir has each cell at the potentials that favour it least, of those that the two crystals allow. A relaxation has settled once its forces are under 0.12 eV/Å and the next step promises under 0.03 eV, or once they are under 0.35 eV/Å and two steps have gained under 0.03 eV.", "check_against_measurements": {"summary": "This method failed its comparison with measurements on such contacts. Against published electron barriers of 13 contacts on GaN and AlN, it was 1.16 eV off (root mean square), though studies of n-type and p-type layers differ by more than that among themselves. Within one study, the difference between two contacts was 1.00 eV off, which is worse than the 0.42 eV of predicting none. AlGaN₂, BN, most compounds and interface energies are unchecked. That comparison came before the search was made to favour stoichiometric faces, and a rerun of most of its cases was still worse than predicting none. The calculated gaps of GaN and AlN are 3.15 and 5.61 eV, against a measured 3.43 (Liu et al., MRS Proceedings) and 6.02 (Physical Review B 82, 075208, 2010). So these values are this method's, and aren't known to be a real contact's.", "properties": {}}, "notes": ["with one cell, the barrier is that of the arrangement found, and another search could give a different one", "every interface is clean and at 0 K; the search lets the outer 3 to 4 Å of each crystal mix, which for a reactive metal can take up most or all of the contact, as that may be only 11 Å thick", "the search is short and can miss the lowest arrangement, and the barriers have no image lowering or band bending", "the k-mesh is shifted to leave out the zone's centre, so states at a band's very edge aren't sampled; a negative barrier means that the Fermi level lies in the band, and its size is rough", "VASP supplied the band edges' small steps from the k-mesh to the true extrema, and the spin–orbit shift", "in choosing the cells, any more or less N than a stoichiometric face has was priced at whichever end of the semiconductor's range of chemical potentials favours it least"], "electron_barrier_eV": 3.28, "hole_barrier_eV": 2.5, "hse06_band_gap_eV": 5.78, "interface_energy_J_per_m2": 3.23, "interface_energy_with_no_reservoir_J_per_m2": 3.23, "values_are": "means over the cells", "cells_without_a_result": 0, "barrier_standard_error_eV": 0.27, "barrier_standard_error_is": "from the 0.27 eV by which such a contact's cells usually scatter", "chemical_potentials_against_the_elements_eV": {"B": -1.32, "N": -1.32, "Zr": 0.0, "Cr": 0.0}, "cells": [{"contact_face": "(100)", "contact_strains_percent": [1.7, 1.7], "area_angstrom2": 26.1, "formula": "B40Cr16N40Zr8", "electron_barrier_eV": 3.28, "hole_barrier_eV": 2.5, "interface_energy_J_per_m2": 3.23, "rough_electron_barriers_at_the_semiconductors_upper_and_lower_faces_from_the_field_in_its_middle_eV": [3.35, 3.21], "k_mesh": [6, 6, 1], "largest_force_eV_per_angstrom": 0.345, "relaxation_settled": true, "thickest_mixed_layer_angstrom": 0.0, "contact_atoms": 24, "contact_atoms_over_3.6_angstrom_from_the_semiconductors": 15, "structure_from_the_learned_potential": {"lattice_angstrom": [[5.11, 0.0, 0.0], [0.0, 5.11, 0.0], [-1.277, -1.287, 31.956]], "species": ["Cr", "Cr", "Zr", "Cr", "Cr", "Zr", "B", "B", "N", "N", "N", "N", "B", "B", "B", "B", "N", "N", "N", "N", "B", "B", "B", "B", "N", "N", "N", "N", "B", "B", "B", "B", "N", "N", "N", "N", "B", "B", "B", "B", "N", "N", "N", "N", "B", "B", "B", "B", "N", "N", "N", "N", "B", "B", "B", "B", "N", "N", "N", "N", "B", "B", "B", "B", "N", "N", "N", "N", "B", "B", "B", "B", "N", "N", "N", "N", "B", "B", "B", "B", "N", "N", "N", "N", "B", "B", "Cr", "Cr", "Zr", "Cr", "Cr", "Zr", "Cr", "Cr", "Zr", "Cr", "Cr", "Zr", "Cr", "Cr", "Zr", "Cr", "Cr", "Zr"], "cartesian_positions_angstrom": [[1.289, 1.279, -11.932], [3.818, 1.28, -11.932], [-0.002, 3.833, -11.251], [2.554, 5.073, -10.101], [2.553, 2.591, -10.107], [-0.003, 1.274, -9.396], [4.087, 3.832, -8.955], [1.018, 3.832, -8.958], [3.831, 2.59, -8.126], [3.834, 5.071, -8.124], [1.272, 5.07, -8.124], [1.275, 2.591, -8.127], [2.554, 2.548, -7.248], [2.554, -0.002, -7.248], [-0.001, 5.109, -7.181], [-0.0, 2.556, -7.185], [2.552, 1.274, -6.332], [2.555, 3.828, -6.311], [0.001, 3.832, -6.301], [5.106, 1.277, -6.299], [3.823, 1.278, -5.408], [1.282, 1.276, -5.409], [3.821, 3.834, -5.404], [1.29, 3.832, -5.404], [3.83, 2.553, -4.512], [3.828, 0.003, -4.511], [1.278, 2.552, -4.512], [1.279, 0.0, -4.511], [2.555, 2.556, -3.608], [2.554, -0.0, -3.607], [5.11, 2.552, -3.608], [5.109, 0.003, -3.609], [2.555, 3.832, -2.71], [2.555, 1.278, -2.71], [5.11, 3.832, -2.71], [5.11, 1.278, -2.71], [3.832, 1.278, -1.807], [3.832, 3.832, -1.807], [1.278, 1.278, -1.807], [1.278, 3.832, -1.807], [3.832, 2.555, -0.903], [3.832, 5.11, -0.903], [1.278, 2.555, -0.903], [1.278, 5.11, -0.903], [0.0, 0.0, 0.0], [0.0, 2.555, 0.0], [2.555, 0.0, 0.0], [2.555, 2.555, 0.0], [0.0, 1.278, 0.903], [0.0, 3.832, 0.903], [2.555, 1.278, 0.903], [2.555, 3.832, 0.903], [1.278, 3.832, 1.807], [1.278, 1.278, 1.807], [3.832, 3.832, 1.807], [3.832, 1.278, 1.807], [1.278, 5.11, 2.71], [1.278, 2.555, 2.71], [3.832, 5.11, 2.71], [3.832, 2.555, 2.71], [2.555, 2.557, 3.604], [2.555, 0.0, 3.608], [0.001, 2.556, 3.604], [0.001, 0.0, 3.606], [2.557, 1.283, 4.51], [5.111, 3.83, 4.509], [2.555, 3.828, 4.511], [0.002, 1.281, 4.508], [1.279, 1.282, 5.403], [3.835, 3.832, 5.404], [3.837, 1.281, 5.404], [1.278, 3.83, 5.404], [1.279, 0.001, 6.291], [3.835, 5.111, 6.297], [3.836, 2.557, 6.314], [1.277, 2.556, 6.328], [2.54, 0.003, 7.188], [0.021, 5.111, 7.19], [0.002, 2.555, 7.229], [2.558, 2.556, 7.225], [2.594, 1.244, 8.111], [2.592, 3.868, 8.111], [5.078, 1.242, 8.114], [5.08, 3.868, 8.114], [3.834, 0.95, 8.961], [3.835, 4.162, 8.962], [2.459, 2.553, 9.658], [0.103, 2.553, 9.658], [1.285, 5.106, 9.707], [3.839, 1.244, 11.237], [3.838, 3.855, 11.236], [1.283, 2.551, 12.114], [0.02, 5.106, 12.927], [2.549, 5.106, 12.927], [3.838, 2.551, 13.834], [1.28, 1.265, 14.735], [1.281, 3.833, 14.738], [3.834, 5.106, 15.593], [2.549, 2.549, 16.482], [0.005, 2.55, 16.487], [1.278, 5.106, 17.378], [3.832, 3.831, 18.21], [3.832, 1.268, 18.208], [1.277, 2.549, 19.145]]}, "structure_relaxed_in_r2scan": {"lattice_angstrom": [[5.11, 0.0, 0.0], [0.0, 5.11, 0.0], [-1.279, -1.286, 31.924]], "species": ["Cr", "Cr", "Zr", "Cr", "Cr", "Zr", "B", "B", "N", "N", "N", "N", "B", "B", "B", "B", "N", "N", "N", "N", "B", "B", "B", "B", "N", "N", "N", "N", "B", "B", "B", "B", "N", "N", "N", "N", "B", "B", "B", "B", "N", "N", "N", "N", "B", "B", "B", "B", "N", "N", "N", "N", "B", "B", "B", "B", "N", "N", "N", "N", "B", "B", "B", "B", "N", "N", "N", "N", "B", "B", "B", "B", "N", "N", "N", "N", "B", "B", "B", "B", "N", "N", "N", "N", "B", "B", "Cr", "Cr", "Zr", "Cr", "Cr", "Zr", "Cr", "Cr", "Zr", "Cr", "Cr", "Zr", "Cr", "Cr", "Zr", "Cr", "Cr", "Zr"], "cartesian_positions_angstrom": [[1.281, 1.277, -11.972], [3.825, 1.277, -11.972], [-0.002, 3.831, -11.235], [2.553, 5.079, -10.216], [2.553, 2.582, -10.218], [-0.002, 1.276, -9.398], [3.977, 3.83, -8.964], [1.129, 3.83, -8.965], [3.824, 2.592, -8.14], [3.824, 5.069, -8.141], [1.281, 5.067, -8.14], [1.282, 2.593, -8.14], [2.553, 2.544, -7.254], [2.553, 0.002, -7.254], [-0.003, 5.096, -7.204], [-0.002, 2.565, -7.206], [2.552, 1.273, -6.337], [2.549, 3.828, -6.315], [-0.004, 3.829, -6.306], [5.113, 1.276, -6.323], [3.826, 1.28, -5.422], [1.284, 1.271, -5.414], [3.82, 3.838, -5.415], [1.281, 3.827, -5.413], [3.837, 2.557, -4.518], [3.835, 0.006, -4.514], [1.287, 2.55, -4.51], [1.287, -0.007, -4.509], [2.564, 2.553, -3.61], [2.563, 0.002, -3.609], [5.114, 2.554, -3.612], [5.114, 0.002, -3.612], [2.555, 3.832, -2.71], [2.555, 1.278, -2.71], [5.11, 3.832, -2.71], [5.11, 1.278, -2.71], [3.832, 1.278, -1.807], [3.832, 3.832, -1.807], [1.278, 1.278, -1.807], [1.278, 3.832, -1.807], [3.832, 2.555, -0.903], [3.832, 5.11, -0.903], [1.278, 2.555, -0.903], [1.278, 5.11, -0.903], [0.0, 0.0, 0.0], [0.0, 2.555, 0.0], [2.555, 0.0, 0.0], [2.555, 2.555, 0.0], [0.0, 1.278, 0.903], [0.0, 3.832, 0.903], [2.555, 1.278, 0.903], [2.555, 3.832, 0.903], [1.278, 3.832, 1.807], [1.278, 1.278, 1.807], [3.832, 3.832, 1.807], [3.832, 1.278, 1.807], [1.278, 5.11, 2.71], [1.278, 2.555, 2.71], [3.832, 5.11, 2.71], [3.832, 2.555, 2.71], [2.557, 2.559, 3.616], [2.553, 0.005, 3.611], [-0.002, 2.555, 3.614], [0.002, 0.003, 3.613], [2.553, 1.281, 4.515], [5.108, 3.833, 4.513], [2.549, 3.839, 4.514], [0.004, 1.28, 4.517], [1.279, 1.278, 5.418], [3.829, 3.829, 5.417], [3.833, 1.286, 5.418], [1.274, 3.838, 5.415], [1.278, 0.002, 6.316], [3.83, 5.112, 6.31], [3.825, 2.558, 6.329], [1.273, 2.559, 6.33], [2.53, -0.003, 7.225], [0.023, 5.106, 7.222], [-0.001, 2.552, 7.234], [2.545, 2.552, 7.236], [2.575, 1.256, 8.136], [2.576, 3.847, 8.136], [5.085, 1.255, 8.135], [5.084, 3.847, 8.136], [3.83, 0.992, 8.954], [3.83, 4.112, 8.956], [2.432, 2.55, 9.694], [0.118, 2.55, 9.693], [1.276, 5.104, 9.82], [3.831, 1.237, 11.226], [3.831, 3.853, 11.228], [1.276, 2.546, 12.088], [0.021, 5.101, 12.917], [2.531, 5.101, 12.916], [3.831, 2.545, 13.826], [1.276, 1.266, 14.684], [1.276, 3.825, 14.685], [3.83, 5.101, 15.559], [2.548, 2.546, 16.432], [0.002, 2.546, 16.432], [1.275, 5.101, 17.317], [3.83, 3.828, 18.16], [3.83, 1.264, 18.16], [1.274, 2.546, 19.06]]}}], "run_times": ["structure search with the learned potential PET-MAD (104 atoms): 738 s on 16 vCPUs (AMD EPYC).", "r²SCAN relaxation in our DFT code (104 atoms): 438 s on 16 vCPUs (Intel Xeon).", "r²SCAN single point in our DFT code (104 atoms): 420 s on 16 vCPUs (Intel Xeon)."]}